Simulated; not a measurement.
{"formula": "Ca2Pt2Ga3Sn", "space_group": "Cm", "property": "surface energy and work function", "of": {"face": "(0 0 1)", "terminations": ["half a plane of Ga, with Pt at 1.43 Å beneath it as cut", "half a plane of Ga, with Sn at 0.73 Å beneath it as cut"]}, "method": {"name": "r²SCAN on a slab", "program": "dft", "known_error": "In our r²SCAN tests, work functions were 0.2 eV too low on average and up to 0.7 (37 faces of 16 crystals), and five elements' mean surface energies within 21% of measurement; compounds' are untested."}, "notes": ["The surface stress is rough: in our test on one face of a metal, it went from 0.8 to 1.9 N/m with the mesh and the thickness.", "The cut leaves half of one plane on each side, and a face that ends in a whole plane can have very different values.", "The cut breaks 11.1 Ca–Ga (3.18 to 3.50 Å), 8.9 Ca–Sn (3.19 Å), 6.7 Ga–Sn (3.06 to 3.20 Å), 6.7 Pt–Ga (2.65 Å), 4.4 Pt–Sn (2.72 Å) and 2.2 Ga–Ga (2.75 Å) bonds per nm², for the two new faces together.", "The slab's two sides differ, so its energy and stress are their means, and any pair of numbers is in the order of the terminations.", "The slab is bare and stoichiometric. A learned potential (PET-OMat) chose its cut and starting positions, from which r²SCAN relaxed it, with its middle held. A reconstruction may have been missed, and no other thickness was tried.", "The values leave out spin–orbit coupling."], "values": {"mean_surface_energy_J_per_m2": 1.04, "work_function_eV": [3.71, 4.43], "mean_tensile_surface_stress_averaged_over_directions_N_per_m": 1.1, "outer_atoms_move_out_from_slab_middle_A": [{"Ga": -0.18}, {"Ga": -0.34}]}, "structure": {"cell": {"a": 10.451, "b": 4.306, "c": 7.087, "beta": 90.29}, "sites": [["Ca", "2a", 0, 0, 0], ["Ca", "2a", 0.145, 0, 0.5268], ["Pt", "2a", 0.2779, 0, 0.0144], ["Pt", "2a", 0.8579, 0, 0.531], ["Ga", "2a", 0.4244, 0, 0.7192], ["Ga", "2a", 0.7131, 0, 0.8275], ["Ga", "2a", 0.7211, 0, 0.2159], ["Sn", "2a", 0.4371, 0, 0.319]], "relaxed_in": "r²SCAN", "starting_structure": "a calculated one from the Open Quantum Materials Database", "slab": {"atoms": 32, "thickness_A": 14.2, "surface_cell": {"a": 4.31, "b": 10.45, "gamma": 90.0}}}, "ground_state": {"method": "r²SCAN", "program": "dft", "energy_above_hull_meV_per_atom": 8, "magnetic_order": "none"}, "notes_on_the_results": {"notes": ["Another cut of this face gives 1.03 J/m², as the mean of its two sides."]}, "run_times": {"this_property": ["The learned potential PET-OMat, first guess at the structure, which DFT may not use (8 atoms): 6 s on 4 vCPUs (AMD EPYC).", "The learned potential PET-OMat, screening and relaxations of candidate slabs, 3 runs (at most 112 atoms): from 23 s (1 face) to 2.6 min (14 faces) on 16 vCPUs, summing to 3.6 min.", "r²SCAN relaxation in a fixed cell, 4 runs (cell with vacuum): from 50 s (16 atoms, 81 k-points, 5 steps) to 3.7 min (40 atoms, 24 k-points, 6 steps) on 16 vCPUs (Intel Xeon), summing to 10 min.", "r²SCAN single point, 8 runs: from 41 s (16 atoms, 169 k-points, cell with vacuum) to 2.7 min (16 atoms, 780 k-points) on 16 vCPUs (Intel Xeon), summing to 12 min.", "Together these used 6.9 vCPU-hours.", "These runs were for 4 cuts of its faces together."]}}